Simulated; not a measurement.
{"formula": "Ti6O11(OH)2", "space_group": "C2/m", "property": "electric field gradients and quadrupole couplings", "method": {"name": "r²SCAN", "program": "dft", "known_error": "In our tests on 74 crystals, 83 quadrupole couplings of various elements lay typically 10% from the measured ones, and within 25% four times in five, though small ones can be far off."}, "notes": ["The gradients are for atoms at rest. Vzz is the tensor's principal value of largest size. A coupling is the size of eQVzz/h, for the isotope's tabulated quadrupole moment Q (Stone, IAEA, INDC(NDS)-0833, 2021). A site's number counts its element's sites in the structure's order.", "Our tests had no ²H. Where water or a CH₃, NH₃ or NH₄ group turns, a measured coupling is an average, and can be far smaller.", "The remaining notes are on the crystal's structure and ground state.", "In a wide-gap oxide of Ti, V, Nb, Ta, Mo or W, the gap in r²SCAN is typically 0 to 15% below the measured edge of absorption, by our tests."], "caution": "Some of these results are doubtful; see the notes after them.", "structure": {"cell": {"a": 14.744, "b": 3.732, "c": 9.311, "beta": 97.46}, "sites": [["Ti", "4i", 0.1147, 0, 0.0914], ["Ti", "4i", 0.1656, 0, 0.4473], ["Ti", "4i", 0.2284, 0, 0.7712], ["O", "2a", 0, 0, 0], ["O", "4i", 0.0636, 0, 0.3009], ["O", "4i", 0.1249, 0, 0.6178], ["O", "4i", 0.1703, 0, 0.9233], ["O", "4i", 0.237, 0, 0.2505], ["O", "4i", 0.2971, 0, 0.5654], ["O", "4i", 0.357, 0, 0.8747], ["H", "4i", 0.0009, 0, 0.6859]], "relaxed_in": "r²SCAN", "starting_structure": "a calculated one from the Materials Project"}, "values": {"sites": {"Ti1": {"Vzz_1e21_V_per_m2": 2.29, "asymmetry": 0.6, "Vzz_axis": "towards a neighbouring O", "isotope": "49Ti", "quadrupole_coupling_size_MHz": 13.7, "highest_NQR_line_MHz": 2.82}, "Ti2": {"Vzz_1e21_V_per_m2": -3.18, "asymmetry": 0.9, "Vzz_axis": "at 30° to its shortest bond (to O)", "isotope": "49Ti", "quadrupole_coupling_size_MHz": 19.0, "highest_NQR_line_MHz": 3.71}, "Ti3": {"Vzz_1e21_V_per_m2": -0.85, "asymmetry": 0.23, "Vzz_axis": "towards a neighbouring O", "isotope": "49Ti", "quadrupole_coupling_size_MHz": 5.09, "highest_NQR_line_MHz": 1.08}, "O1": {"Vzz_1e21_V_per_m2": -1.5, "asymmetry": 0.82, "isotope": "17O", "quadrupole_coupling_size_MHz": 0.929, "highest_NQR_line_MHz": 0.253}, "O2": {"Vzz_1e21_V_per_m2": 10.5, "asymmetry": 0.33, "isotope": "17O", "quadrupole_coupling_size_MHz": 6.51, "highest_NQR_line_MHz": 1.91}, "O3": {"Vzz_1e21_V_per_m2": 1.67, "asymmetry": 0.78, "isotope": "17O", "quadrupole_coupling_size_MHz": 1.03, "highest_NQR_line_MHz": 0.283}, "O4": {"Vzz_1e21_V_per_m2": 1.27, "asymmetry": 0.02, "isotope": "17O", "quadrupole_coupling_size_MHz": 0.788, "highest_NQR_line_MHz": 0.236}, "O5": {"Vzz_1e21_V_per_m2": 1.78, "asymmetry": 0.93, "isotope": "17O", "quadrupole_coupling_size_MHz": 1.1, "highest_NQR_line_MHz": 0.295}, "O6": {"Vzz_1e21_V_per_m2": 2.4, "asymmetry": 0.51, "isotope": "17O", "quadrupole_coupling_size_MHz": 1.49, "highest_NQR_line_MHz": 0.427}, "O7": {"Vzz_1e21_V_per_m2": -2.92, "asymmetry": 0.9, "isotope": "17O", "quadrupole_coupling_size_MHz": 1.81, "highest_NQR_line_MHz": 0.486}, "H": {"Vzz_1e21_V_per_m2": 3.83, "asymmetry": 0.04, "isotope": "2H", "quadrupole_coupling_size_MHz": 0.265, "highest_NQR_line_MHz": 0.201}}}, "ground_state": {"method": "r²SCAN", "program": "dft", "energy_above_hull_meV_per_atom": 36, "magnetic_order": "none"}, "notes_on_the_results": {"notes": ["Where the asymmetry is near 1, Vzz's sign and axis say little."]}, "run_times": {"this_property": ["r²SCAN single point with electric field gradients (21 atoms, 150 k-points): 11 s on 16 vCPUs (AMD EPYC)."]}}